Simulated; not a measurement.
{"subject": "A step of wet etching: the Si–N bond of Si(OSiH₃)₃–NHSiH₃, attacked in water by H₃PO₄ with H₃O⁺, with 3 further water molecules", "context": "The cluster is a free molecule that stands for one site of silicon oxynitride, with no lattice to hold it. The etchant is met in hot phosphoric acid. Clusters and etchants are crossed systematically, so this needn't be a workable etch, and one step's rate isn't a film's etch rate.", "cluster_smiles": "[SiH3]O[Si:1](O[SiH3])(O[SiH3])[NH:2][SiH3]", "etchant_smiles": "[OH:3]P(O)(O)=O.[OH3+]", "numbered_atoms": "1 is the centre, 2 leaves it, and 3 or an atom like it attacks. Protons on N, O, S and halogens are free to move, so the names are of the starting forms.", "total_charge": 1, "method": {"search": "A learned potential (OrbMol-v2), with a correction for the solvent that we fitted to DFT, searched at random for the complexes, intermediates and saddles, with protons passing directly or by way of the other molecules. It kept only paths on which the named etchant breaks the named bond, though a water may bind the centre too, and which leave the cluster's other bonds whole. So an attack by another of the molecules, on another bond or on a capping group may be faster. Most of that search ran on a quicker network that we taught to copy the potential, which then refined the lowest. All structures are closed shells, so no path by way of radicals, or of the solid's own electrons and holes, was searched.", "structures_and_vibrations": "B3LYP-D4 in PySCF, in a C-PCM continuum of water with SMD's radii (but at least 2 Å for metals), then converged the lowest candidates, followed each saddle downhill to both its ends by relaxations in short steps, and gave the vibrations, by differences of its forces. Its basis is def2-SVP on H to F, and def2-TZVP on heavier atoms without the main groups' f functions, with diffuse functions on N, chalcogens and halogens. Every structure, vibration and energy here is from DFT or beyond. ", "energies": "Final energies are single points by PySCF, in the def2-TZVPD basis with density fitting, in SMD's continuum of water at 25 °C, with SMD18's radii for Br and I and at least 2 Å for each metal. Elements past Kr have def2's scalar-relativistic core potentials, and there is no other relativity, no spin–orbit coupling and no counterpoise correction. The second continuum is C-PCM, with 1.2 times the van der Waals radii (1.32 Å for H, and at least 2.4 Å for metals) and no surface tensions. The values in a vacuum are on the same structures. There most ions with two or more negative charges don't bind their last electrons, which only the basis holds in. CCSD(T) is a composite estimate of its basis limit in a vacuum, with ωB97M-V's solvation energy added: Hartree–Fock in quadruple zeta, MP2's correlation extrapolated from triple and quadruple zeta (both by PySCF), and Psi4's DLPNO-CCSD(T) less its local MP2 in triple zeta, with its normal cut-offs, but for a tight one on pairs and looser ones on triples. The bases are jun-cc-pV(n+d)Z for H, B to F and Al to Cl, cc-pwCVnZ for the d block, and aug-cc-pwCVnZ less its highest diffuse shell for the heavier p block, with core potentials from Cu on. The d block's outer cores and the heavier p block's d shells are correlated, and other cores are frozen. On 14 small reactions of ours, the local approximation was 0.014 eV (0.6% of their mean size) from canonical CCSD(T) on average, and at most 0.04 eV (3%), and bound every complex a little too weakly.", "charges_and_bond_orders": "Charges, Wiberg's bond orders (both in intrinsic atomic orbitals) and frontier levels are ωB97M-V's in SMD. Atoms are numbered by their lines in that point's own structure, and angles are in degrees.", "free_energies": "A free energy adds to each method's energy the zero-point and thermal terms of a rigid rotor and harmonic oscillator, with Grimme's free-rotor entropy for soft modes, at 1 mol/L. Each state is the lowest arrangement that was found for it, with no symmetry number or entropy of conformers, so values are for one bond. Changes of conformer and of hydrogen bonds, the moves of protons away from an intermediate's centre or within the reactants' and products' complexes, and a metal's uptake of water are all taken to be fast.", "barriers_and_rates": "The barrier is the largest rise in free energy along the path, from the separate reactants, their complex, or any intermediate that is reached before that rise's top. B3LYP-D4, with estimated thermal terms, judges which minima off the path are so reached. But where such a minimum seemed deep enough to raise the barrier, and its way in lay within about 30 kJ/mol of that top, ωB97M-V at 25 °C settles it for all methods. Every method's barrier is along the path that is lowest by ωB97M-V, which needn't be its own lowest. Rates are Eyring's, with no tunnelling or recrossing. The continuum is that of pure water at 25 °C at every temperature, which is a rough stand-in for a hot or concentrated bath, and its own entropy is counted in the energy. Bringing molecules together costs a gas's entropy here, so a barrier from the separate reactants probably grows too fast with temperature, by roughly 15 kJ/mol in 100 K, and these rates give no reliable activation energy."}, "known_errors": "These calculations missed their check against measurements, in every method. On 31 measured rates of molecules in water, ωB97M-V's barriers are 13 kJ/mol (17%) off on average, which is over a hundredfold in rate. It orders 49 of 53 clearly different pairs of molecules' rates rightly, but its differences are about as far off as the measured ones are large. Against 19 etch rates of Si, Ge and their compounds, each taken as one site's barrier, it's 27 kJ/mol (30%) off, and orders only 16 of 21 clear pairs rightly, so it doesn't predict selectivities. Its 22 activation energies are 30 kJ/mol (51%) too low on average. No molecule tested an oxidation, fluoride's attack on Si, or any bond of Si or Ge but Si–O, and nothing tested HfO₂, ZrO₂, a low-k film or any III–V compound but AlN. For Si–N bonds, ωB97M-V's barriers are 38 kJ/mol (40%) too low on average against six etch rates of silicon nitride, and they wrongly make it faster than silica in dilute HF. In our own tests, three new searches in place of the one, with an earlier and less thorough way of following them up, moved 102 barriers by 4 kJ/mol (6%) on average, 13 of them by over 10, and by at most 26. Converging and vibrating the structures again in a triple-zeta basis on every atom moved 21 smaller cases' barriers by 1.2 kJ/mol (1.4%) on average, and by at most 4. The forces leave out the grid's response. Adding it, on a finer grid, moved 34 structures' free energies by 0.3 kJ/mol on average (0.4% of a typical barrier), and by at most 3.", "separate_reactants": {"about": "The zero of every level is the cluster alone at 1 mol/L, and the etchant together with its waters at 1 mol/L, each in the continuum. That leaves out the coming together of H₃PO₄ and H₃O⁺ from a dilute bath, whose free energy is +10 kJ/mol by ωB97M-V at 1 mol/L, from three waters round each. The etchant's waters are arranged as in a further search, for forms with fewer hydrogen bonds, whose softer vibrations lower the free energy. ", "cluster": {"centre": "Si3", "centre's_charge": 1.9, "centre's_neighbours": [{"atoms": "Si3–N2", "group": "NH(Si), which leaves", "length_ang": 1.697, "bond_order": 0.79, "charge": -1.2, "hydrogen_bonds_accepted": 0}, {"atoms": "Si3–O4", "group": "O(Si)", "length_ang": 1.627, "bond_order": 0.72, "charge": -1.01, "hydrogen_bonds_accepted": 0, "angle_from_the_leaving_atom": 106}, {"atoms": "Si3–O6", "group": "O(Si)", "length_ang": 1.635, "bond_order": 0.71, "charge": -1.01, "hydrogen_bonds_accepted": 0, "angle_from_the_leaving_atom": 114}, {"atoms": "Si3–O8", "group": "O(Si)", "length_ang": 1.626, "bond_order": 0.73, "charge": -1.01, "hydrogen_bonds_accepted": 0, "angle_from_the_leaving_atom": 112}], "highest_filled_eV": -9.997, "lowest_empty_eV": 0.778}, "etchant_with_its_waters": {"molecules": "H₄PO₄⁺ + 4 H₂O", "highest_filled_eV": -12.009, "imaginary_modes_counted_as_real_per_cm": ["22i"]}}, "mechanism": "associative: the centre takes a new group, and the bond breaks afterwards", "lowest_path_found": [{"point": "the reactants' complex", "molecules": "Si₅H₁₄NO₃⁺ + H₃PO₄ + 4 H₂O", "free_energy_at_25_C_kJ_per_mol": {"ωB97M-V": 39.3, "PBE0-D3(BJ)": 32.3, "r²SCAN-D4": 40.1, "LC-ωPBE-D3(BJ)": 36.2, "ωB97M-V in C-PCM": 47.8}, "energy_without_thermal_terms_by_ωB97M-V_kJ_per_mol": -58.1, "centre": "Si3", "centre's_charge": 1.93, "centre's_neighbours": [{"atoms": "Si3–N8", "group": "NH₂(Si), which leaves", "length_ang": 1.8, "bond_order": 0.59, "charge": -0.98, "hydrogen_bonds_accepted": 0}, {"atoms": "Si3–O2", "group": "O(Si)", "length_ang": 1.605, "bond_order": 0.76, "charge": -1.0, "hydrogen_bonds_accepted": 0, "angle_from_the_leaving_atom": 104}, {"atoms": "Si3–O4", "group": "O(Si)", "length_ang": 1.6, "bond_order": 0.78, "charge": -1.0, "hydrogen_bonds_accepted": 0, "angle_from_the_leaving_atom": 107}, {"atoms": "Si3–O6", "group": "O(Si)", "length_ang": 1.596, "bond_order": 0.79, "charge": -1.0, "hydrogen_bonds_accepted": 0, "angle_from_the_leaving_atom": 106}]}, {"point": "saddle 1", "what": "Between the two ends of its descents, Si3–O14 forms.", "unstable_mode_per_cm": "69i", "that_mode_mostly_changes": ["Si3–O14"], "free_energy_at_25_C_kJ_per_mol": {"ωB97M-V": 43.4, "PBE0-D3(BJ)": 47.6, "r²SCAN-D4": 49.8, "LC-ωPBE-D3(BJ)": 43.2, "ωB97M-V in C-PCM": 48.3}, "energy_without_thermal_terms_by_ωB97M-V_kJ_per_mol": -60.8, "centre": "Si3", "centre's_charge": 1.89, "centre's_neighbours": [{"atoms": "Si3–N8", "group": "NH₂(Si), which leaves", "length_ang": 1.858, "bond_order": 0.52, "charge": -0.95, "hydrogen_bonds_accepted": 0}, {"atoms": "Si3–O2", "group": "O(Si)", "length_ang": 1.61, "bond_order": 0.75, "charge": -1.0, "hydrogen_bonds_accepted": 0, "angle_from_the_leaving_atom": 96}, {"atoms": "Si3–O4", "group": "O(Si)", "length_ang": 1.612, "bond_order": 0.76, "charge": -1.0, "hydrogen_bonds_accepted": 0, "angle_from_the_leaving_atom": 98}, {"atoms": "Si3–O6", "group": "O(Si)", "length_ang": 1.606, "bond_order": 0.76, "charge": -1.0, "hydrogen_bonds_accepted": 0, "angle_from_the_leaving_atom": 99}, {"atoms": "Si3–O14", "group": "O(P)", "length_ang": 2.376, "bond_order": 0.17, "charge": -0.98, "hydrogen_bonds_accepted": 0, "angle_from_the_leaving_atom": 176}]}, {"point": "intermediate 1", "what": "an adduct", "molecules": "Si₅H₁₆PNO₇ + H₃O⁺ + 3 H₂O", "free_energy_at_25_C_kJ_per_mol": {"ωB97M-V": 18.5, "PBE0-D3(BJ)": 15.5, "r²SCAN-D4": 18.7, "LC-ωPBE-D3(BJ)": 11.1, "ωB97M-V in C-PCM": 35.2}, "energy_without_thermal_terms_by_ωB97M-V_kJ_per_mol": -85.5, "centre": "Si3", "centre's_charge": 1.85, "centre's_neighbours": [{"atoms": "Si3–N8", "group": "NH₂(Si), which leaves", "length_ang": 2.005, "bond_order": 0.41, "charge": -0.93, "hydrogen_bonds_accepted": 0}, {"atoms": "Si3–O2", "group": "O(Si)", "length_ang": 1.645, "bond_order": 0.7, "charge": -1.0, "hydrogen_bonds_accepted": 0, "angle_from_the_leaving_atom": 86}, {"atoms": "Si3–O4", "group": "O(Si)", "length_ang": 1.63, "bond_order": 0.71, "charge": -1.01, "hydrogen_bonds_accepted": 0, "angle_from_the_leaving_atom": 88}, {"atoms": "Si3–O6", "group": "O(Si)", "length_ang": 1.661, "bond_order": 0.67, "charge": -1.0, "hydrogen_bonds_accepted": 1, "angle_from_the_leaving_atom": 88}, {"atoms": "Si3–O14", "group": "O(P)", "length_ang": 1.79, "bond_order": 0.5, "charge": -0.96, "hydrogen_bonds_accepted": 0, "angle_from_the_leaving_atom": 177}], "imaginary_modes_counted_as_real_per_cm": ["19i"]}, {"point": "saddle 2", "what": "Between the two ends of its descents, Si3–N8 breaks.", "unstable_mode_per_cm": "111i", "that_mode_mostly_changes": ["Si3–N8"], "free_energy_at_25_C_kJ_per_mol": {"ωB97M-V": 30.6, "PBE0-D3(BJ)": 28.6, "r²SCAN-D4": 30.2, "LC-ωPBE-D3(BJ)": 27.9, "ωB97M-V in C-PCM": 46.9}, "energy_without_thermal_terms_by_ωB97M-V_kJ_per_mol": -67.7, "centre": "Si3", "centre's_charge": 1.91, "centre's_neighbours": [{"atoms": "Si3–N8", "group": "NH₂(Si), which leaves", "length_ang": 2.582, "bond_order": 0.15, "charge": -0.99, "hydrogen_bonds_accepted": 0}, {"atoms": "Si3–O2", "group": "O(Si)", "length_ang": 1.616, "bond_order": 0.74, "charge": -1.0, "hydrogen_bonds_accepted": 0, "angle_from_the_leaving_atom": 79}, {"atoms": "Si3–O4", "group": "O(Si)", "length_ang": 1.603, "bond_order": 0.76, "charge": -1.0, "hydrogen_bonds_accepted": 0, "angle_from_the_leaving_atom": 80}, {"atoms": "Si3–O6", "group": "O(Si)", "length_ang": 1.629, "bond_order": 0.72, "charge": -0.99, "hydrogen_bonds_accepted": 1, "angle_from_the_leaving_atom": 79}, {"atoms": "Si3–O14", "group": "O(P)", "length_ang": 1.701, "bond_order": 0.59, "charge": -0.96, "hydrogen_bonds_accepted": 0, "angle_from_the_leaving_atom": 178}]}, {"point": "the products' complex", "molecules": "Si₄H₁₁PO₇ + SiH₆N⁺ + 4 H₂O", "free_energy_at_25_C_kJ_per_mol": {"ωB97M-V": -30.1, "PBE0-D3(BJ)": -34.7, "r²SCAN-D4": -32.5, "LC-ωPBE-D3(BJ)": -33.4, "ωB97M-V in C-PCM": -24.4}, "energy_without_thermal_terms_by_ωB97M-V_kJ_per_mol": -125.7, "centre": "Si3", "centre's_charge": 1.94, "centre's_neighbours": [{"atoms": "Si3–N8", "group": "NH₃(Si), which leaves", "length_ang": 4.491, "bond_order": 0, "charge": -0.79, "hydrogen_bonds_accepted": 0}, {"atoms": "Si3–O2", "group": "O(Si)", "length_ang": 1.623, "bond_order": 0.72, "charge": -1.0, "hydrogen_bonds_accepted": 1}, {"atoms": "Si3–O4", "group": "O(Si)", "length_ang": 1.604, "bond_order": 0.76, "charge": -1.0, "hydrogen_bonds_accepted": 0}, {"atoms": "Si3–O6", "group": "O(Si)", "length_ang": 1.604, "bond_order": 0.77, "charge": -1.0, "hydrogen_bonds_accepted": 0}, {"atoms": "Si3–O13", "group": "O(P)", "length_ang": 1.642, "bond_order": 0.67, "charge": -0.97, "hydrogen_bonds_accepted": 0}]}], "barrier": {"at_25_C_kJ_per_mol": {"ωB97M-V": 43.4, "PBE0-D3(BJ)": 47.6, "r²SCAN-D4": 49.8, "LC-ωPBE-D3(BJ)": 43.2, "ωB97M-V in C-PCM": 48.3}, "range_over_the_methods_kJ_per_mol": 6.6, "that_range_as_percent_of_ωB97M-V's_barrier": 15, "by_ωB97M-V_it_runs": "from the separate reactants to saddle 1", "its_parts_by_ωB97M-V_kJ_per_mol": {"energy_in_a_vacuum": -58.4, "the_continuum": -2.4, "zero_point_energy": 27.8, "thermal_enthalpy": -8.7, "minus_T_times_entropy": 85.0}, "the_same_rise_by_the_structures'_B3LYP-D4_kJ_per_mol": 40.5}, "rates": [{"celsius": 25, "barrier_by_ωB97M-V_kJ_per_mol": 43.4, "log10_of_the_rate_per_second_with_1_mol_per_L_of_etchant_with_its_parts_together": {"ωB97M-V": 5.2, "PBE0-D3(BJ)": 4.5, "r²SCAN-D4": 4.1, "LC-ωPBE-D3(BJ)": 5.2, "ωB97M-V in C-PCM": 4.3}}, {"celsius": 80, "barrier_by_ωB97M-V_kJ_per_mol": 57.4, "log10_of_the_rate_per_second_with_1_mol_per_L_of_etchant_with_its_parts_together": {"ωB97M-V": 4.4, "PBE0-D3(BJ)": 3.7, "r²SCAN-D4": 3.4, "LC-ωPBE-D3(BJ)": 4.4, "ωB97M-V in C-PCM": 3.6}}, {"celsius": 160, "barrier_by_ωB97M-V_kJ_per_mol": 77.4, "log10_of_the_rate_per_second_with_1_mol_per_L_of_etchant_with_its_parts_together": {"ωB97M-V": 3.6, "PBE0-D3(BJ)": 3.1, "r²SCAN-D4": 2.8, "LC-ωPBE-D3(BJ)": 3.6, "ωB97M-V in C-PCM": 3.0}}], "net_reaction": {"about": "That bond's reaction with the neutral reagent, between separate molecules in the continuum with no explicit water, each at 1 mol/L but for water, which is pure. Against eight measured equilibria, ωB97M-V's net reactions are 28 kJ/mol (109%) too favourable for the four in which HF replaces a borate's OH, and 6 (47%) off on average for the rest.", "smiles": "O=P(O)(O)O + [SiH3]N[Si](O[SiH3])(O[SiH3])O[SiH3] >> N[SiH3] + O=P(O)(O)O[Si](O[SiH3])(O[SiH3])O[SiH3]", "free_energy_at_25_C_kJ_per_mol": {"ωB97M-V": -27.6, "PBE0-D3(BJ)": -24.5, "r²SCAN-D4": -27.9, "LC-ωPBE-D3(BJ)": -26.3, "CCSD(T)": -28.0, "ωB97M-V in C-PCM": -27.9}, "energy_without_thermal_terms_by_ωB97M-V_kJ_per_mol": -37.1}, "starts_in_the_search": 10309, "series": ["Si–NHSiH₃, with NH₂ or OSiH₃ on the centre, in which what changes is the number of OSiH₃ groups on the centre", "Si(OSiH₃)₃–NHSiH₃ with each etchant"], "structures_ang": {"the separate cluster": ["Si -1.515 -2.627 -0.269", "N -1.395 -1.097 0.542", "Si -0.470 0.241 0.056", "O 0.039 -0.096 -1.452", "Si 1.338 -0.160 -2.464", "O 0.831 0.514 1.007", "Si 1.923 -0.288 1.950", "O -1.337 1.615 0.076", "Si -1.200 3.212 0.478", "H -2.203 -3.566 0.648", "H -2.288 -2.540 -1.535", "H -0.168 -3.153 -0.604", "H -1.940 -1.002 1.400", "H 2.587 -0.250 -1.671", "H 1.365 1.059 -3.306", "H 1.194 -1.359 -3.321", "H 3.128 0.563 2.068", "H 1.342 -0.527 3.292", "H 2.277 -1.586 1.326", "H -1.020 3.349 1.943", "H -0.039 3.812 -0.222", "H -2.448 3.885 0.057"], "the reactants' complex": ["Si 0.983 4.852 0.245", "O 0.525 3.262 0.202", "Si 0.423 1.801 -0.452", "O 1.738 1.431 -1.286", "Si 2.579 0.896 -2.607", "O -0.940 1.587 -1.256", "Si -1.989 1.550 -2.533", "N 0.364 0.686 0.961", "Si 0.734 1.331 2.631", "O 0.403 -1.522 -1.838", "P -0.901 -2.394 -1.973", "O -2.094 -1.581 -1.347", "O -0.690 -3.697 -1.113", "O -1.200 -2.722 -3.381", "O -2.068 -0.618 1.084", "O 0.137 -3.562 1.379", "O 1.763 -1.666 0.377", "O -1.620 -2.378 3.095", "H -0.084 5.672 -0.371", "H 2.251 5.013 -0.502", "H 1.165 5.223 1.665", "H 1.654 0.734 -3.750", "H 3.231 -0.386 -2.268", "H 3.603 1.916 -2.923", "H -3.323 1.174 -2.022", "H -1.511 0.580 -3.540", "H -2.040 2.906 -3.129", "H 0.993 -0.137 0.776", "H -0.339 2.283 2.963", "H 2.064 1.961 2.562", "H 0.721 0.145 3.509", "H 0.963 -1.629 -1.004", "H -2.032 -1.260 -0.394", "H -0.416 -3.611 -0.146", "H -0.596 0.240 0.999", "H -2.003 -1.250 1.843", "H -2.859 -0.079 1.238", "H -0.493 -3.196 2.049", "H 0.431 -4.421 1.718", "H 1.334 -2.413 0.866", "H 2.717 -1.832 0.361", "H -1.223 -1.970 3.882", "H -2.353 -2.921 3.427"], "saddle 1": ["Si -0.960 -2.251 0.992", "O 0.403 -1.443 0.511", "Si 1.044 -0.526 -0.647", "O 1.272 -1.164 -2.110", "Si 0.500 -1.654 -3.489", "O 0.856 1.065 -0.537", "Si 0.925 2.549 -1.253", "N 2.795 -0.664 -0.042", "Si 3.307 -2.300 0.581", "O -3.717 -0.177 -0.997", "P -2.365 0.411 -1.502", "O -2.123 1.790 -0.806", "O -2.722 0.774 -3.000", "O -1.212 -0.525 -1.396", "O 2.757 1.203 2.098", "O 0.173 0.722 3.028", "O -4.269 0.382 1.438", "O -1.918 1.795 1.755", "H -0.549 -3.047 2.172", "H -1.427 -3.165 -0.073", "H -2.023 -1.309 1.383", "H -0.462 -2.739 -3.201", "H -0.172 -0.513 -4.151", "H 1.567 -2.168 -4.379", "H 0.244 2.516 -2.567", "H 2.351 2.903 -1.452", "H 0.292 3.532 -0.351", "H 2.906 0.035 0.730", "H 2.832 -2.385 1.972", "H 2.700 -3.318 -0.296", "H 4.781 -2.326 0.504", "H -4.309 -0.414 1.991", "H -1.977 1.783 0.206", "H -1.956 0.871 -3.593", "H 3.436 -0.347 -0.782", "H 3.411 1.072 2.803", "H 2.887 2.119 1.803", "H 0.170 1.029 3.947", "H 1.079 0.918 2.696", "H -3.449 0.855 1.719", "H -3.959 0.012 -0.013", "H -2.007 2.694 2.108", "H -1.112 1.404 2.199"], "intermediate 1": ["Si -1.604 2.542 -0.864", "O -1.415 1.482 0.388", "Si -0.739 0.008 0.662", "O 0.791 -0.185 1.190", "Si 2.319 0.221 1.609", "O -1.691 -1.353 0.635", "Si -2.771 -1.972 -0.465", "N -1.304 0.260 2.569", "Si -0.987 1.901 3.251", "O 0.404 -0.760 -3.374", "P 0.776 -0.913 -1.862", "O 0.897 -2.368 -1.538", "O 2.166 -0.220 -1.607", "O -0.305 -0.149 -1.068", "O 1.538 -3.547 0.536", "O -0.309 -3.196 2.229", "O 2.301 2.346 -2.214", "O 0.520 1.666 -4.238", "H -2.313 1.908 -1.999", "H -2.416 3.665 -0.341", "H -0.291 3.055 -1.313", "H 2.748 1.451 0.905", "H 3.222 -0.907 1.282", "H 2.365 0.464 3.073", "H -3.688 -2.853 0.292", "H -3.526 -0.862 -1.090", "H -2.075 -2.757 -1.508", "H -0.862 -0.472 3.136", "H -0.812 1.752 4.713", "H 0.250 2.425 2.643", "H -2.156 2.747 2.950", "H 0.400 0.198 -3.735", "H 2.366 -3.177 0.890", "H 2.224 0.765 -1.800", "H 0.793 -3.419 1.254", "H 1.275 -3.000 -0.337", "H -2.310 0.060 2.621", "H -0.949 -2.614 1.765", "H -0.794 -4.011 2.436", "H 1.970 2.938 -1.518", "H 3.192 2.667 -2.429", "H 1.119 2.070 -3.568", "H -0.319 2.146 -4.160"], "saddle 2": ["Si -1.470 2.733 -0.789", "O -1.381 1.418 0.209", "Si -0.665 -0.026 0.322", "O 0.735 -0.169 1.090", "Si 2.218 0.236 1.662", "O -1.630 -1.323 0.520", "Si -2.939 -2.018 -0.235", "N -1.446 0.316 2.758", "Si -1.202 1.969 3.265", "O 0.555 -0.852 -3.578", "P 0.874 -1.044 -2.065", "O 0.881 -2.494 -1.717", "O 2.270 -0.410 -1.731", "O -0.201 -0.208 -1.304", "O 1.624 -3.553 0.420", "O -0.138 -3.099 2.164", "O 2.344 2.177 -2.187", "O 0.558 1.623 -4.255", "H -1.918 2.324 -2.140", "H -2.445 3.669 -0.189", "H -0.137 3.375 -0.877", "H 2.694 1.474 1.005", "H 3.145 -0.885 1.386", "H 2.121 0.449 3.125", "H -3.092 -3.368 0.347", "H -4.143 -1.197 0.028", "H -2.693 -2.103 -1.692", "H -0.910 -0.391 3.264", "H -1.133 2.122 4.743", "H 0.075 2.469 2.703", "H -2.333 2.776 2.754", "H 0.515 0.127 -3.893", "H 2.460 -3.147 0.713", "H 2.344 0.586 -1.876", "H 0.903 -3.375 1.157", "H 1.328 -3.081 -0.468", "H -2.422 0.014 2.751", "H -0.777 -2.498 1.726", "H -0.641 -3.898 2.390", "H 2.014 2.707 -1.443", "H 3.211 2.553 -2.409", "H 1.152 1.986 -3.559", "H -0.306 2.036 -4.097"], "the products' complex": ["Si 0.390 1.427 -3.288", "O 0.606 0.583 -1.865", "Si 1.008 0.876 -0.320", "O 0.644 2.391 0.061", "Si 0.917 3.729 0.994", "O 2.556 0.568 -0.034", "Si 3.998 -0.131 -0.438", "N -3.215 0.287 1.089", "Si -3.000 0.733 -0.681", "O -1.195 -1.762 1.916", "P 0.101 -0.886 1.960", "O 1.366 -1.789 1.980", "O 0.077 -0.159 0.550", "O 0.078 0.066 3.094", "O 1.989 -3.090 -0.099", "O -1.586 -3.216 -0.117", "O -1.824 2.040 2.716", "O 0.181 -2.263 -1.975", "H 1.353 2.548 -3.339", "H 0.628 0.470 -4.388", "H -0.999 1.935 -3.333", "H 1.257 3.316 2.373", "H -0.315 4.546 0.981", "H 2.040 4.494 0.406", "H 4.414 -1.025 0.663", "H 4.995 0.949 -0.619", "H 3.840 -0.892 -1.698", "H -2.249 2.277 3.554", "H -2.541 -0.482 -1.371", "H -4.329 1.182 -1.137", "H -2.009 1.818 -0.696", "H -1.318 -2.389 1.094", "H -0.996 -2.887 -0.840", "H -1.110 1.403 2.956", "H 1.863 -4.044 0.023", "H -2.721 -0.587 1.344", "H -2.804 1.021 1.734", "H 1.377 -2.834 -0.833", "H -1.322 -4.138 0.032", "H 1.590 -2.344 1.131", "H -4.199 0.159 1.356", "H 0.254 -1.292 -2.053", "H 0.212 -2.608 -2.881"]}, "run_times": ["search by a learned potential (OrbMol-v2) plus a model of solvation (43 atoms): 1,389 s on 32 vCPUs (AMD EPYC).", "convergence of saddles, with the descents to their ends, by B3LYP-D4 in C-PCM water, in PySCF, 2 runs (43 atoms): 2,550 to 2,746 s each on 32 vCPUs (AMD EPYC).", "relaxation of the lowest candidates by B3LYP-D4 in C-PCM water, in PySCF, 4 runs (43 atoms): 120 to 3,724 s each on 32 vCPUs (AMD EPYC, Intel Xeon).", "vibrations by B3LYP-D4 in C-PCM water, in PySCF, 15 runs (43 atoms): 1,196 to 2,435 s each on 32 vCPUs (AMD EPYC, Intel Xeon).", "def2-TZVPD single points in PySCF, in four functionals in SMD water, and in ωB97M-V also in C-PCM and a vacuum, 6 runs (43 atoms): 1,180 to 1,996 s each on 16 vCPUs (AMD EPYC, Intel Xeon).", "search by a learned potential (OrbMol-v2) plus a model of solvation, 4 runs (21 to 23 atoms): 329 to 1,065 s each on 16 vCPUs (AMD EPYC, Intel Xeon).", "relaxation of the lowest candidates by B3LYP-D4 in C-PCM water, in PySCF, 4 runs (21 to 23 atoms): 169 to 603 s each on 8 vCPUs (AMD EPYC).", "vibrations by B3LYP-D4 in C-PCM water, in PySCF, 4 runs (21 to 23 atoms): 319 to 815 s each on 16 vCPUs (AMD EPYC, Intel Xeon).", "def2-TZVPD single points in PySCF, in four functionals in SMD water, and in ωB97M-V also in C-PCM and a vacuum, 6 runs (7 to 23 atoms): 45 to 795 s each on 4 vCPUs (AMD EPYC, Intel Xeon).", "search by a learned potential (OrbMol-v2) plus a model of solvation, 2 runs (7 to 8 atoms): 22 to 161 s each on 4 vCPUs (AMD EPYC).", "relaxation of the lowest candidates by B3LYP-D4 in C-PCM water, in PySCF, 2 runs (7 to 8 atoms): 19 to 66 s each on 4 vCPUs (AMD EPYC).", "vibrations by B3LYP-D4 in C-PCM water, in PySCF, 2 runs (7 to 8 atoms): 32 to 79 s each on 4 vCPUs (AMD EPYC)."]}